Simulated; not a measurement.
{"formula": "Fe4Co", "space_group": "I4/m", "property": "magnetocrystalline anisotropy and orbital moments", "method": {"name": "r²SCAN with spin–orbit coupling, in the projected form, by second variation, summed by tetrahedra, without the spins' canting", "program": "dft", "known_error": "On 20 ferromagnetic metals in our tests, given their measured structures and orders, it had the measured easy direction for 16 and the anisotropy constant within a factor of two for 10, but another order can reverse its sign. r²SCAN has no unique form for spins that can tilt. On 60 random magnets with small cells, in the DFT code but with smearing, older PAW data and coarser k-meshes, the spin–orbit part in its multicollinear form, which we trust less, differed from the projected form's by a median of 21%, and had the other sign for 6."}, "notes": ["The anisotropy field is 2K/M, the magnetic hardness is √(K/μ₀M²), and the bound on the energy product is for a coercivity as large as that field.", "The anisotropy is for 0 K, and includes the dipolar energy. We haven't tested the orbital moments against measurements.", "The remaining notes are on the crystal's structure and ground state.", "r²SCAN can give a metal moments that are too large, or that the real one lacks, and can choose the wrong order."], "values": {"anisotropy_constant_MJ_per_m3": 0.27, "anisotropy_energy_meV_per_magnetic_atom": 0.02, "easy_axis": "c", "direction_is_clear_of_the_k_point_error": true, "anisotropy_field_T": 0.27, "magnetic_hardness_parameter": 0.23, "bound_on_the_energy_product_kJ_per_m3": 486, "spin_magnetisation_T": 2.52, "orbital_moments_μB": {"spins along c": {"Fe": 0.05, "Co": 0.069}, "spins along a": {"Fe": 0.05, "Co": 0.067}}}, "structure": {"cell": {"a": 6.385, "c": 2.831}, "sites": [["Fe", "8h", 0.2039, 0.4029, 0], ["Co", "2a", 0, 0, 0]], "relaxed_in": "r²SCAN", "starting_structure": "a calculated one from the Alexandria database"}, "ground_state": {"method": "r²SCAN", "program": "dft", "energy_above_hull_meV_per_atom": 0, "magnetic_order": "ferromagnetic"}, "notes_on_the_results": {"notes": ["Spin–orbit coupling is added to the collinear state by second variation. In r²SCAN the spin moments within atomic spheres are Fe 2.83, Co 1.92 μB. The magnetic atoms are taken to be those of Fe and Co.", "The easy axis is c. Spins at right angles to it, along a, cost 0.0196 meV per magnetic atom more, so K = 0.272 MJ/m³, to within about 0.027 from the k-points and how they are summed.", "In meV per magnetic atom, the energy along a less that along c is made of +0.0202 from spin–orbit coupling in second variation with smearing, −0.0010 from removing the smearing and +0.0004 from the dipolar fields between the atoms (without a sample's shape). Half the change in each element's spin–orbit energy is Fe +0.0104, Co +0.0093. That splits what two elements cause together equally between them, and would add up to the first part if second order were exact.", "Orbital moments are means over a site's atoms, projected on orthogonalised (Löwdin) atomic orbitals, in second variation, and positive where parallel to the atom's spin.", "The dipolar part is summed over the spin density of the run without spin–orbit coupling. It leaves out each atom's field on itself, taking an atom to be all the points that lie nearest to it.", "In its projected form, r²SCAN sees the spin density only along the direction that is being tested, so a tilt of the spins away from that direction has no exchange field. Symmetry lets the spins cant when they lie along some of these directions. The projected form leaves out the energy of that canting, which can exceed the whole anisotropy, and reverse its sign.", "The finest k-mesh has 5,184 points. The directions' energies are summed on it by tetrahedra, which have no smearing but converge more slowly with the k-mesh. The density, the spin and orbital moments and the elements' shares have a Gaussian smearing of 0.1 eV. The PAW data and the cutoff, of 561 eV, are the defaults of the DFT code."]}, "run_times": {"this_property": ["r²SCAN single point (5 atoms, 648 k-points, spin-polarised): 11 s on 4 vCPUs (Intel Xeon).", "NumPy and SciPy, dipolar sum over the spin density: 2 s on 4 vCPUs (Intel Xeon).", "r²SCAN single point with force-theorem magnetic anisotropy, continued from the converged state (5 atoms, 648 k-points, 5,184-point k-mesh for the non-self-consistent bands, spin-polarised): 2.1 min on 4 vCPUs (Intel Xeon).", "Together these used 9.3 vCPU-minutes."]}}